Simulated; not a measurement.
{"fragment": "CH3", "formula": "CH3", "covered_by": "C*, 13 in the cell, or 9.3 a nm²", "face": "Al₃Ta(110)", "about": "Part of a network of reactions for the thermal atomic layer deposition of Al3Ta on itself. The slab was cut from the crystal at rev-vdW-DF2's lattice (a = 3.846, c = 8.550 Å), and is 8.1 Å thick, with its lowest 57% of atoms held and Al outermost. In rev-vdW-DF2 it had the lowest surface energy of 23 endings of 9 low-index faces that aren't polar, each in its smallest cell, at chemical potentials midway between those of the film's equilibria with its two neighbouring solids. In rev-vdW-DF2's tests of this slab with Cl, CO and an adatom, a finer k-mesh than the energies' moved an energy of adsorption by up to 0.01 eV (0.7%), a wider cell (where the site was the same) by 0.01 eV (0.6%), and more held layers by 0.04 eV (2.3%), where the percentages are of those energies' mean size.", "method": "Plane-wave PAW DFT in our DFT code. rev-vdW-DF2 made the structures and vibrations, from starts that learned potentials proposed, and r²SCAN+rVV10, optB88-vdW and RPBE are single points on those structures. optB88-vdW is close kin to rev-vdW-DF2, so their agreement shows little. RPBE has no dispersion, so it binds large fragments too weakly, to the slab and to each other. A star marks what is adsorbed. Energies are electronic, with no zero-point energy unless they say so. PET-MAD ran with D3 dispersion. The slab is Al66Ta18, with its lowest 48 atoms held, in a cell of 1.40 nm² by 25 Å, with a dipole correction. Its k-mesh is 2×2 shifted for structures and 3×3 for energies, which are extrapolated from a Gaussian smearing of 0.2 eV. Each energy had a search for lower electronic states. rev-vdW-DF2's also tested for a magnet, and the other methods have spin only where it found one. In a bond or a structure the slab's atoms are marked (s) and the layer's (l), and z is from the slab's highest atom under the layer alone. Atoms count as bonded within 1.22 times the sum of their covalent radii plus 0.1 Å, and hollows of different stacking aren't told apart. Wavenumbers are with the slab held still, so by the reduced mass the stretch of a bond to one of its atoms is too low, by up to about half where that atom is much the lighter. The layer is held still too, so the stretch of a heavy atom's bond to one of its light atoms can be several times too low. The layer's copies are spectators, and whatever the equation names is added to them. Every structure has that same count, which stay whole on the slab but are arranged anew, and its energy is taken against the layer alone, as its own search arranged it, which needn't be the lowest way. What is added can squeeze the spectators into the rest of a small cell, which can cost more than on a wide face at this coverage. Only a metal atom that is added, bare or in a complex, may bond to spectators, and not if one of its ligands is their like. Any other bond to one counts as another species, and so as another step. Whether such a layer would form, or last at a process's temperature, isn't tested here.", "the_layer_alone_in_rev-vdW-DF2": {"copies_by_their_bonds": {"C to 4 Al and 1 Ta": 7, "C to 3 Al and 1 Ta": 4, "C to 5 Al and 2 Ta": 1, "C to 4 Al and 2 Ta": 1}, "copies_under_a_slab_atom": 6, "it_rebuilds_the_face": "It moves atoms of the slab by up to about 1.7 Å."}, "known_errors": ["Against 9 binding energies of H, O and small molecules on Ru, Rh and Ir, derived from measurements, the mean absolute error was 0.33 eV (29% of the mean size) in rev-vdW-DF2, 0.49 (43%) in r²SCAN+rVV10, 0.33 (29%) in optB88-vdW and 0.29 (25%) in RPBE. In rev-vdW-DF2, all of them were too strong. RPBE's error is mostly that of NH₃ and two alkanes, which it binds too weakly or not at all. In rev-vdW-DF2, 7 differences between them of over 0.2 eV (0.61 on average) were 25% off, and 100% had the right sign. So rev-vdW-DF2 missed our pass mark (0.2 eV and 25%, with differences under 50% off and 85% right in sign). Trends between faces are barely tested. No measured case had a halogen, a precursor or a large ligand, or was on Mo or a compound.", "That check is of clean faces. Among spectators only two values were checked, water's binding among O on Ru and CO's barrier to burning among O on Rh (with 0.44 of a layer, against the measured 0.5), and the mean absolute error was 0.18 eV (20% of the mean size) in rev-vdW-DF2, 0.33 (37%) in r²SCAN+rVV10, 0.18 (21%) in optB88-vdW and 0.27 (30%) in RPBE. These are too few for a pass.", "A lower arrangement may exist. A fragment that is no step's reactant has seldom had such a start.", "Of 161 random states and tops on covered faces, a search twice as long from another seed found one lower by over 0.1 eV for 29 (18%), by 1.12 eV at most, and only a higher one for 25. It found one for 1 of the 2 that had none.", "In 14 random cases with no spin in the narrower cells, VASP's r²SCAN+rVV10 gave the saddles' heights over their two ends within 0.008 eV of this program's on average (1.0% of their mean size), and 0.04 eV at worst."], "search": "The learned potential PET-MAD relaxed 124 starts, and then 64 changes to the lowest. Some were set aside, as two spectators came within bonding distance (47 starts); one of the slab's atoms left its site (8 starts); it bonded to a spectator (1 start). Another learned potential relaxed the lowest again. DFT relaxed 5 of the proposed structures.", "reaction": "CH3(g) → CH3*", "its_energy_eV": {"covered": {"rev-vdW-DF2": -2.69, "r²SCAN+rVV10": -2.62, "optB88-vdW": -2.68, "RPBE": -2.18, "range": "0.51 eV, 20% of their mean size (0.07 eV without RPBE)", "signs": "agree"}, "clean": {"rev-vdW-DF2": -2.13, "r²SCAN+rVV10": -1.94, "optB88-vdW": -2.14, "RPBE": -1.8}}, "rise_from_the_clean_face_eV": {"rev-vdW-DF2": -0.56, "r²SCAN+rVV10": -0.68, "optB88-vdW": -0.54, "RPBE": -0.38, "range": "0.30 eV, 56% of their mean size (0.14 eV without RPBE)", "signs": "agree"}, "in_rev-vdW-DF2": {"bonded": "C to 1 Al", "bonded_on_the_clean_face": "C to 1 Al", "bonds_to_the_slab_Å": {"C1–Al(s)": [1.99]}, "own_bonds_Å": {"C1–H2": 1.1, "C1–H3": 1.11, "C1–H4": 1.1}, "bader_charge_e": "not given, as its basins were doubtful", "work_function_eV": {"the_layer_alone": 4.01, "with_it": 3.93}, "to_the_nearest_spectators_Å": ["C1–C(l) 3.39", "C1–C(l) 3.50", "H2–C(l) 3.77"], "structure_Å": "C1 0.00 0.00 1.06; H2 0.27 -0.98 1.48; H3 0.75 0.73 1.41; H4 -0.95 0.33 1.52; Al(s) -0.20 -0.09 -0.92; C(l) 1.46 -0.37 -1.98; C(l) -1.81 -1.15 -1.71; C(l) 1.10 -3.52 -1.19"}, "notes_on_the_results": {"doubts": ["CH3*, with the layer, moves an atom of the slab by about 1.72 Å, so it doesn't simply lie on the face as that was cut."]}, "run_times": ["a search for a fragment's layers with the learned potential PET-MAD (102 atoms): 2,537 s on 16 vCPUs (AMD EPYC).", "anneals by molecular dynamics, and relaxations with a learned potential, and not DFT (97 atoms): 112 s on one shared H100.", "relaxations with a learned potential, and not DFT, 2 runs (97 to 101 atoms): 2 s each on one shared H100.", "rev-vdW-DF2 relaxation of a slab in our DFT code, 10 runs (97 to 101 atoms): 92 to 451 s each on 16 vCPUs (AMD EPYC, Intel Xeon).", "rev-vdW-DF2 single point on a slab in our DFT code, with a search for lower electronic states, 6 runs (97 to 101 atoms): 45 to 428 s each on 16 vCPUs (AMD EPYC, Intel Xeon).", "a search for a fragment's poses with the learned potential PET-MAD (88 atoms): 122 s on 16 vCPUs (Intel Xeon).", "a search for a fragment's poses among spectators with the learned potential PET-MAD (101 atoms): 1,268 s on 16 vCPUs (Intel Xeon).", "r²SCAN+rVV10 single point on a slab in our DFT code, with a search for lower electronic states, 3 runs (97 to 101 atoms): 136 to 314 s each on 16 vCPUs (AMD EPYC, Intel Xeon).", "optB88-vdW single point on a slab in our DFT code, with a search for lower electronic states, 3 runs (97 to 101 atoms): 51 to 142 s each on 16 vCPUs (AMD EPYC, Intel Xeon).", "RPBE single point on a slab in our DFT code, with a search for lower electronic states, 3 runs (97 to 101 atoms): 43 to 133 s each on 16 vCPUs (AMD EPYC, Intel Xeon).", "rev-vdW-DF2 force constants of an adsorbate by finite differences in our DFT code (101 atoms): 656 s on 16 vCPUs (Intel Xeon)."]}